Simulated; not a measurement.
{"formula": "Y2Cu7Al3", "space_group": "P2/m", "property": "electric field gradients and quadrupole couplings", "method": {"name": "r²SCAN", "program": "dft", "known_error": "In our tests on 74 crystals, 83 quadrupole couplings of various elements lay typically 10% from the measured ones, and within 25% four times in five, though small ones can be far off."}, "notes": ["The gradients are for atoms at rest. Vzz is the tensor's principal value of largest size. A coupling is the size of eQVzz/h, for the isotope's tabulated quadrupole moment Q (Stone, IAEA, INDC(NDS)-0833, 2021). A site's number counts its element's sites in the structure's order."], "caution": "Some of these results are doubtful; see the notes after them.", "structure": {"cell": {"a": 5.083, "b": 4.114, "c": 8.817, "beta": 90.95}, "sites": [["Y", "2m", 0.2522, 0, 0.2472], ["Cu", "1b", 0, 0.5, 0], ["Cu", "1e", 0.5, 0.5, 0], ["Cu", "1f", 0, 0.5, 0.5], ["Cu", "2m", 0.2452, 0, 0.5834], ["Cu", "2m", 0.2518, 0, 0.9188], ["Al", "1h", 0.5, 0.5, 0.5], ["Al", "2n", 0.2359, 0.5, 0.756]], "relaxed_in": "r²SCAN", "starting_structure": "a guess, made by putting other elements into another crystal's structure, and relaxing or resizing it with learned potentials"}, "values": {"sites": {"Y": {"Vzz_1e21_V_per_m2": 4.27, "asymmetry": 0.2}, "Cu1": {"Vzz_1e21_V_per_m2": 3.51, "asymmetry": 0.67, "Vzz_axis": "at 59° to its shortest bond (to Al)", "isotope": "63Cu", "quadrupole_coupling_size_MHz": 18.7, "highest_NQR_line_MHz": 10.0}, "Cu2": {"Vzz_1e21_V_per_m2": 3.94, "asymmetry": 0.65, "Vzz_axis": "at 89° to its shortest bond (to Cu)", "isotope": "63Cu", "quadrupole_coupling_size_MHz": 21.0, "highest_NQR_line_MHz": 11.2}, "Cu3": {"Vzz_1e21_V_per_m2": -3.82, "asymmetry": 0.11, "Vzz_axis": "along b", "isotope": "63Cu", "quadrupole_coupling_size_MHz": 20.3, "highest_NQR_line_MHz": 10.2}, "Cu4": {"Vzz_1e21_V_per_m2": -2.12, "asymmetry": 0.97, "isotope": "63Cu", "quadrupole_coupling_size_MHz": 11.3, "highest_NQR_line_MHz": 6.48}, "Cu5": {"Vzz_1e21_V_per_m2": -2.91, "asymmetry": 0.77, "Vzz_axis": "along b", "isotope": "63Cu", "quadrupole_coupling_size_MHz": 15.5, "highest_NQR_line_MHz": 8.47}, "Al1": {"Vzz_1e21_V_per_m2": 0.91, "asymmetry": 0.48, "isotope": "27Al", "quadrupole_coupling_size_MHz": 3.23, "highest_NQR_line_MHz": 0.93}, "Al2": {"Vzz_1e21_V_per_m2": 0.76, "asymmetry": 0.3, "isotope": "27Al", "quadrupole_coupling_size_MHz": 2.68, "highest_NQR_line_MHz": 0.791}}}, "ground_state": {"method": "r²SCAN", "program": "dft", "energy_above_hull_meV_per_atom": 0, "magnetic_order": "none"}, "notes_on_the_results": {"notes": ["At Cu4, a coarser mesh of k-points changes the gradient by 6%.", "By Löwdin's projections, Cu1's d orbitals hold 9.74 electrons, and dxy + dx²−y² − (dxz + dyz)/2 − dz² is −0.01, with z along the axis of Vzz; Cu2's d orbitals hold 9.75 electrons, and dxy + dx²−y² − (dxz + dyz)/2 − dz² is −0.02, with z along the axis of Vzz; Cu3's d orbitals hold 9.72 electrons, and dxy + dx²−y² − (dxz + dyz)/2 − dz² is −0.03, with z along the axis of Vzz. These counts move charge from anions to cations, so they compare only between sites with like neighbours, and to about 0.03 electron. A positive imbalance makes Vzz more positive, but uneven p orbitals, which aren't counted, often outweigh it.", "At Y, Al1 and Al2, a coarser mesh of k-points may change the gradient by up to a quarter, or by 0.04 × 10²¹ V/m² where it is small.", "Where the asymmetry is near 1, Vzz's sign and axis say little."]}, "run_times": {"this_property": ["r²SCAN single point with electric field gradients, 2 runs (12 atoms): 16 s (448 k-points) and 33 s (990 k-points) on 16 vCPUs (AMD EPYC).", "r²SCAN single point (12 atoms, 448 k-points): 22 s on 16 vCPUs (AMD EPYC).", "Together these used 19 vCPU-minutes."]}}